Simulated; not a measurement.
{"material": "amorphous Ge₂₄Si₁₀Se₄₁Te₂₅", "nominal_atomic_percent": {"Ge": 24.0, "Se": 41.0, "Si": 10.0, "Te": 25.0}, "how_its_cells_were_made": "A learned potential (a NEP) cooled 6 melts of about 100 atoms (starting temperature 1200 K) at 0.7 K/ps, under 0.3 GPa, and another, PET-MAD, annealed them. VASP, in r²SCAN+rVV10 without spin, then relaxed each glass's atoms and volume at 0 K. The melts were cooled under a load, which was chosen to bring six trial glasses near their measured densities. So fast a quench leaves more disorder than a real glass has, and the composition may really crystallise or unmix.", "cell": "Number 5 of 6. One cell's values scatter about the glass's.", "atoms_in_the_cell": {"Ge": 24, "Se": 41, "Si": 10, "Te": 25}, "structure": {"method": "A learned potential's quench, last relaxed in r²SCAN+rVV10 by our DFT code.", "cubic_cell_side_angstrom": 14.919, "positions_angstrom": {"Ge": [[1.13, 10.74, 4.28], [0.85, 9.7, 7.78], [9.89, 3.87, 3.28], [12.92, 10.74, 5.86], [7.71, 10.66, 10.61], [0.3, 11.75, 13.19], [10.78, 11.99, 3.18], [6.27, 12.48, 13.5], [4.74, 5.38, 10.24], [7.34, 0.43, 11.76], [1.11, 13.16, 0.28], [3.93, 0.22, 13.51], [13.52, 0.99, 9.32], [0.64, 14.63, 11.38], [8.55, 14.23, 3.86], [0.29, 13.2, 7.45], [8.98, 9.45, 5.41], [3.26, 11.62, 5.26], [11.53, 3.77, 11.03], [1.65, 6.16, 8.64], [3.33, 1.91, 4.05], [2.5, 2.9, 0.55], [7.39, 2.18, 6.31], [7.68, 5.84, 5.15]], "Se": [[3.78, 3.95, 2.53], [2.97, 13.97, 4.89], [13.77, 14.08, 0.68], [14.74, 5.06, 7.61], [5.5, 11.6, 4.5], [12.79, 11.54, 13.19], [0.99, 1.29, 9.65], [4.21, 13.02, 14.56], [1.95, 2.47, 6.01], [3.13, 6.03, 6.78], [12.54, 8.62, 10.83], [6.85, 10.28, 8.45], [9.99, 13.78, 1.88], [5.89, 7.38, 0.67], [14.03, 3.01, 0.65], [7.78, 14.27, 13.82], [5.87, 12.01, 11.22], [5.79, 5.62, 12.35], [9.14, 10.23, 3.15], [4.36, 9.05, 12.56], [13.9, 11.13, 8.3], [8.05, 8.58, 11.82], [8.43, 5.65, 2.89], [1.52, 0.44, 13.52], [12.07, 4.74, 3.7], [13.49, 4.94, 11.75], [7.18, 10.72, 14.78], [3.55, 7.4, 3.66], [4.72, 2.06, 14.71], [0.64, 9.37, 13.15], [2.4, 4.94, 10.53], [5.36, 7.48, 9.33], [1.3, 12.4, 11.04], [1.88, 0.87, 2.08], [13.27, 1.27, 3.63], [14.57, 12.53, 4.97], [10.43, 2.72, 1.29], [1.17, 8.24, 9.62], [0.46, 5.22, 3.99], [13.19, 14.62, 7.4], [3.64, 10.06, 1.0]], "Si": [[12.04, 6.72, 11.99], [2.31, 5.68, 2.78], [1.42, 4.65, 6.02], [5.38, 9.36, 14.57], [12.48, 2.97, 2.31], [5.26, 13.91, 4.59], [13.28, 9.35, 12.88], [14.51, 1.02, 1.75], [3.77, 7.84, 1.44], [5.96, 7.76, 11.53]], "Te": [[11.08, 12.85, 5.6], [3.19, 10.84, 7.72], [1.86, 6.49, 0.47], [9.6, 1.8, 4.95], [12.14, 7.64, 14.34], [8.08, 2.85, 12.48], [6.24, 14.81, 6.78], [12.99, 14.87, 11.67], [9.88, 5.75, 11.1], [0.27, 10.42, 1.83], [6.67, 8.22, 5.27], [7.9, 2.87, 8.81], [11.82, 2.84, 8.64], [0.35, 8.57, 5.5], [5.85, 3.99, 5.33], [8.82, 11.45, 7.08], [12.5, 10.08, 2.49], [10.93, 7.72, 5.75], [9.87, 12.09, 10.96], [5.17, 3.21, 8.98], [9.49, 5.77, 7.03], [10.67, 1.95, 12.71], [8.83, 14.33, 9.8], [4.78, 0.34, 11.11], [6.27, 0.08, 2.61]]}}, "density": {"method": "The volume that VASP's r²SCAN+rVV10 gave after the learned potential's quench.", "known_error": "It was about 4% under the measured density in 32 chalcogenide glasses and films.", "g_per_cm3": 4.23}, "thermal_conductivity": {"method": "Calculated by the harmonic theory of Allen and Feldman, in r²SCAN+rVV10 without spin, by our plane-wave PAW DFT code. That relaxed the cell's atoms again at its volume, to 0.003 eV/Å, and found its force constants by perturbation theory, at 300 eV and Γ. They were interpolated to 4×4×4 wavevectors, with the long-ranged forces of the Born charges. A mode's diffusivity sums its couplings to the others by the heat flux, and we gave that sum's delta function a Gaussian's standard deviation of 0.39 meV, which is four spacings of the lower half of the modes. The modes have Bose–Einstein statistics, and the structure is frozen at every temperature. Anharmonicity, the long free paths of sound waves, any electrons' heat and a film's interfaces are left out.", "known_error": "It usually reads low, and it failed its check on changes. For about 35 chalcogenide glasses and films at room temperature, it gave a median of about 0.75 of the measured value, and 0.6 to 1.15 for eight in ten. Most bulk selenides read about 0.7, as did Ge₂Sb₂Te₅, the best-measured film, while one laboratory's films and two Te-rich glasses mostly read high. It followed the changes among bulk Ge–Ga–Se glasses, but among like tellurides it did worse than assuming none. Other temperatures are unchecked, and many such glasses soften or crystallise below 600 K.", "cautions": ["Some of these results are doubtful; see the notes after them."], "at_300_k_w_per_m_k": 0.126, "along_x_y_and_z_at_300_k_w_per_m_k": [0.113, 0.158, 0.106], "by_temperature_w_per_m_k": {"100 K": 0.115, "150 K": 0.121, "200 K": 0.124, "250 K": 0.125, "300 K": 0.126, "400 K": 0.127, "500 K": 0.127, "600 K": 0.127}, "notes_on_the_results": {"cautions": ["In this cell, some interpolated modes away from Γ are imaginary, and are left out."]}}, "dielectric_response": {"method": "Perturbation theory in r²SCAN+rVV10 by our DFT code, on one shifted k-point, with the ions' part from the harmonic modes at Γ. One soft mode can dominate that part in a cell.", "known_error": "These weren't checked against measurements, and defect levels in a quenched cell's gap can inflate them. In 99 chalcogenide cells the electronic constant was a median 6% above that of a method in VASP, and the static one 9%.", "electronic_dielectric_constant": 7.23, "static_dielectric_constant": 10.3, "mean_born_charges_e": {"Ge": 2.15, "Se": -1.45, "Si": 2.34, "Te": -0.62}}, "run_times": ["r²SCAN+rVV10 relaxation, perturbation theory with a field and Allen–Feldman sums in our DFT code (100 atoms): 1,192 s on 16 vCPUs (AMD EPYC)."]}